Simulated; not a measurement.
{"series": "Ions by the loss of X from HfMeX, in the gas", "what_changes": "the ligand X", "about": "These values are gathered from the members' own records, and the series may have further members that aren't given here. A pair of members is compared in the methods that have both. The methods disagree on it if two put it in opposite orders, each by more than any stated margin, and it's otherwise too close to tell if one is within that margin. Signs are counted likewise. A percentage is null where the mean size is within the margin. Agreement between methods doesn't show that they're right.", "quantities": [{"quantity": "the threshold at 0 K of dissociative attachment, with the electron on what is lost, in eV", "methods_and_checks": ["A threshold is the least energy that an electron has to bring for the parts at rest, with no barrier or resonance calculated, and a negative one means that the step gives out energy. Single points in PySCF, in a triple-zeta basis with diffuse functions (quadruple zeta for CCSD(T)), on ωB97X-D3(BJ) structures, with a shared spin–orbit shift and, unless the value is vertical, zero-point energy. A member may never have been made. Each ion has the lowest form that any start reached. Other isomers weren't searched for, and may lie lower. Thresholds of attachment aren't checked against measurements."], "members": [{"member": "e⁻ + HfCpMe → HfMe + Cp⁻ (X = Cp)", "note": "In ωB97M-V, HfCpMe is a mixture of spins (⟨S²⟩ is 0.41, against 0.00 for a pure singlet), and no energy is corrected for that.", "ωB97M-V": 2.58, "PBE0-D3(BJ)": 2.65, "r²SCAN-D4": 2.67, "B2GP-PLYP-D3(BJ)": 2.63, "CCSD(T)": 2.53}, {"member": "e⁻ + Hf(MeCp)Me → HfMe + MeCp⁻ (X = MeCp, methylcyclopentadienyl)", "note": "In ωB97M-V, Hf(MeCp)Me is a mixture of spins (⟨S²⟩ is 0.40, against 0.00 for a pure singlet), and no energy is corrected for that.", "ωB97M-V": 2.7, "PBE0-D3(BJ)": 2.77, "r²SCAN-D4": 2.78, "B2GP-PLYP-D3(BJ)": 2.77, "CCSD(T)": 2.64}, {"member": "e⁻ + HfMe2 → HfMe + CH3⁻ (X = Me)", "ωB97M-V": 2.98, "PBE0-D3(BJ)": 3.14, "r²SCAN-D4": 3.14, "B2GP-PLYP-D3(BJ)": 3.07, "CCSD(T)": 2.99}, {"member": "e⁻ + HfMeF → HfMe + F⁻ (X = F)", "ωB97M-V": 3.47, "PBE0-D3(BJ)": 3.46, "r²SCAN-D4": 3.66, "B2GP-PLYP-D3(BJ)": 3.49, "CCSD(T)": 3.56}, {"member": "e⁻ + HfMeCl → HfMe + Cl⁻ (X = Cl)", "note": "In the reference determinant of CCSD(T), HfMeCl is a mixture of spins (⟨S²⟩ is 0.49, against 0.00 for a pure singlet), which makes CCSD(T) less sure.", "ωB97M-V": 1.59, "PBE0-D3(BJ)": 1.68, "r²SCAN-D4": 1.75, "B2GP-PLYP-D3(BJ)": 1.7, "CCSD(T)": 1.61}, {"member": "e⁻ + HfMe(NMe2) → HfMe + NMe2⁻ (X = NMe2, dimethylamido)", "ωB97M-V": 3.46, "PBE0-D3(BJ)": 3.49, "r²SCAN-D4": 3.5, "B2GP-PLYP-D3(BJ)": 3.66, "CCSD(T)": 3.59}, {"member": "e⁻ + HfMe(OMe) → HfMe + OCH3⁻ (X = OMe, methoxo)", "ωB97M-V": 3.65, "PBE0-D3(BJ)": 3.6, "r²SCAN-D4": 3.47, "B2GP-PLYP-D3(BJ)": 3.79, "CCSD(T)": 3.75}], "agreement": {"margin": 0.05, "all methods": {"on_each_member's_sign": {"agree": 7, "disagree": 0}, "on_each_pair's_order": {"agree": 18, "disagree": 2, "too_close_to_tell": 1}}, "PBE0-D3(BJ) against ωB97M-V": {"on_each_member's_sign": {"agree": 7, "disagree": 0}, "on_each_pair's_order": {"agree": 20, "disagree": 0, "too_close_to_tell": 1}, "mean_difference": 0.0514, "mean_absolute_difference_as_percent_of_the_mean_size": 2.3, "mean_absolute_difference_in_changes_between_members_as_percent_of_their_mean_size": 10.0}, "r²SCAN-D4 against ωB97M-V": {"on_each_member's_sign": {"agree": 7, "disagree": 0}, "on_each_pair's_order": {"agree": 18, "disagree": 1, "too_close_to_tell": 2}, "mean_difference": 0.0771, "mean_absolute_difference_as_percent_of_the_mean_size": 4.4, "mean_absolute_difference_in_changes_between_members_as_percent_of_their_mean_size": 16.4}, "B2GP-PLYP-D3(BJ) against ωB97M-V": {"on_each_member's_sign": {"agree": 7, "disagree": 0}, "on_each_pair's_order": {"agree": 20, "disagree": 0, "too_close_to_tell": 1}, "mean_difference": 0.0971, "mean_absolute_difference_as_percent_of_the_mean_size": 3.3, "mean_absolute_difference_in_changes_between_members_as_percent_of_their_mean_size": 8.7}, "CCSD(T) against ωB97M-V": {"on_each_member's_sign": {"agree": 7, "disagree": 0}, "on_each_pair's_order": {"agree": 20, "disagree": 0, "too_close_to_tell": 1}, "mean_difference": 0.0343, "mean_absolute_difference_as_percent_of_the_mean_size": 2.3, "mean_absolute_difference_in_changes_between_members_as_percent_of_their_mean_size": 10.9}}}, {"quantity": "the threshold at 0 K of dissociative ionisation, in eV", "methods_and_checks": ["A threshold is the least energy that an electron has to bring for the parts at rest, with no barrier or resonance calculated, and a negative one means that the step gives out energy. Single points in PySCF, in a triple-zeta basis with diffuse functions (quadruple zeta for CCSD(T)), on ωB97X-D3(BJ) structures, with a shared spin–orbit shift and, unless the value is vertical, zero-point energy. A member may never have been made. Each ion has the lowest form that any start reached. Other isomers weren't searched for, and may lie lower. The check that follows covers only the members that are marked as within it. On 16 measured thresholds of dissociative ionisation (of halomethanes, three hydrides and three carbonyls), ωB97M-V is off by a mean of 0.25 eV (2.1%), which passes the limit of 3% that was set beforehand, as do its trends."], "members": [{"member": "e⁻ + HfCpMe → HfMe⁺ + Cp + 2 e⁻ (X = Cp)", "note": "In ωB97M-V, HfCpMe is a mixture of spins (⟨S²⟩ is 0.41, against 0.00 for a pure singlet), and no energy is corrected for that. In ωB97M-V, HfMe⁺ is a mixture of spins (⟨S²⟩ is 0.33, against 0.00 for a pure singlet), and no energy is corrected for that.", "ωB97M-V": 10.74, "PBE0-D3(BJ)": 10.72, "r²SCAN-D4": 10.67, "B2GP-PLYP-D3(BJ)": 10.84, "CCSD(T)": 10.82}, {"member": "e⁻ + Hf(MeCp)Me → HfMe⁺ + MeCp + 2 e⁻ (X = MeCp, methylcyclopentadienyl)", "note": "In ωB97M-V, Hf(MeCp)Me is a mixture of spins (⟨S²⟩ is 0.40, against 0.00 for a pure singlet), and no energy is corrected for that. In ωB97M-V, HfMe⁺ is a mixture of spins (⟨S²⟩ is 0.33, against 0.00 for a pure singlet), and no energy is corrected for that.", "ωB97M-V": 10.68, "PBE0-D3(BJ)": 10.65, "r²SCAN-D4": 10.59, "B2GP-PLYP-D3(BJ)": 10.79, "CCSD(T)": 10.77}, {"member": "e⁻ + HfMe2 → HfMe⁺ + CH3 + 2 e⁻ (X = Me)", "note": "In ωB97M-V, HfMe⁺ is a mixture of spins (⟨S²⟩ is 0.33, against 0.00 for a pure singlet), and no energy is corrected for that.", "ωB97M-V": 9.4, "PBE0-D3(BJ)": 9.41, "r²SCAN-D4": 9.31, "B2GP-PLYP-D3(BJ)": 9.4, "CCSD(T)": 9.51}, {"member": "e⁻ + HfMeF → HfMe⁺ + F + 2 e⁻ (X = F)", "note": "In ωB97M-V, HfMe⁺ is a mixture of spins (⟨S²⟩ is 0.33, against 0.00 for a pure singlet), and no energy is corrected for that.", "ωB97M-V": 13.18, "PBE0-D3(BJ)": 13.02, "r²SCAN-D4": 13.25, "B2GP-PLYP-D3(BJ)": 13.22, "CCSD(T)": 13.37}, {"member": "e⁻ + HfMeCl → HfMe⁺ + Cl + 2 e⁻ (X = Cl)", "note": "In the reference determinant of CCSD(T), HfMeCl is a mixture of spins (⟨S²⟩ is 0.49, against 0.00 for a pure singlet), which makes CCSD(T) less sure. In ωB97M-V, HfMe⁺ is a mixture of spins (⟨S²⟩ is 0.33, against 0.00 for a pure singlet), and no energy is corrected for that.", "ωB97M-V": 11.55, "PBE0-D3(BJ)": 11.54, "r²SCAN-D4": 11.62, "B2GP-PLYP-D3(BJ)": 11.59, "CCSD(T)": 11.6}, {"member": "e⁻ + HfMe(NMe2) → HfMe⁺ + NMe2 + 2 e⁻ (X = NMe2, dimethylamido)", "note": "In ωB97M-V, HfMe⁺ is a mixture of spins (⟨S²⟩ is 0.33, against 0.00 for a pure singlet), and no energy is corrected for that.", "ωB97M-V": 10.3, "PBE0-D3(BJ)": 10.23, "r²SCAN-D4": 10.2, "B2GP-PLYP-D3(BJ)": 10.49, "CCSD(T)": 10.57}, {"member": "e⁻ + HfMe(OMe) → HfMe⁺ + OCH3 + 2 e⁻ (X = OMe, methoxo)", "note": "In ωB97M-V, HfMe⁺ is a mixture of spins (⟨S²⟩ is 0.33, against 0.00 for a pure singlet), and no energy is corrected for that.", "ωB97M-V": 11.48, "PBE0-D3(BJ)": 11.32, "r²SCAN-D4": 11.16, "B2GP-PLYP-D3(BJ)": 11.66, "CCSD(T)": 11.76}], "agreement": {"margin": 0.05, "all methods": {"on_each_member's_sign": {"agree": 7, "disagree": 0}, "on_each_pair's_order": {"agree": 19, "disagree": 1, "too_close_to_tell": 1}}, "PBE0-D3(BJ) against ωB97M-V": {"on_each_member's_sign": {"agree": 7, "disagree": 0}, "on_each_pair's_order": {"agree": 21, "disagree": 0}, "mean_difference": -0.0629, "mean_absolute_difference_as_percent_of_the_mean_size": 0.6, "mean_absolute_difference_in_changes_between_members_as_percent_of_their_mean_size": 5.9}, "r²SCAN-D4 against ωB97M-V": {"on_each_member's_sign": {"agree": 7, "disagree": 0}, "on_each_pair's_order": {"agree": 21, "disagree": 0}, "mean_difference": -0.0757, "mean_absolute_difference_as_percent_of_the_mean_size": 1.0, "mean_absolute_difference_in_changes_between_members_as_percent_of_their_mean_size": 10.5}, "B2GP-PLYP-D3(BJ) against ωB97M-V": {"on_each_member's_sign": {"agree": 7, "disagree": 0}, "on_each_pair's_order": {"agree": 19, "disagree": 1, "too_close_to_tell": 1}, "mean_difference": 0.0943, "mean_absolute_difference_as_percent_of_the_mean_size": 0.9, "mean_absolute_difference_in_changes_between_members_as_percent_of_their_mean_size": 6.3}, "CCSD(T) against ωB97M-V": {"on_each_member's_sign": {"agree": 7, "disagree": 0}, "on_each_pair's_order": {"agree": 19, "disagree": 1, "too_close_to_tell": 1}, "mean_difference": 0.153, "mean_absolute_difference_as_percent_of_the_mean_size": 1.4, "mean_absolute_difference_in_changes_between_members_as_percent_of_their_mean_size": 8.0}}}, {"quantity": "the threshold at 0 K of dissociative attachment, with the electron on what remains, in eV", "methods_and_checks": ["A threshold is the least energy that an electron has to bring for the parts at rest, with no barrier or resonance calculated, and a negative one means that the step gives out energy. Single points in PySCF, in a triple-zeta basis with diffuse functions (quadruple zeta for CCSD(T)), on ωB97X-D3(BJ) structures, with a shared spin–orbit shift and, unless the value is vertical, zero-point energy. A member may never have been made. Each ion has the lowest form that any start reached. Other isomers weren't searched for, and may lie lower. Thresholds of attachment aren't checked against measurements."], "members": [{"member": "e⁻ + HfCpMe → HfMe⁻ + Cp (X = Cp)", "note": "In ωB97M-V, HfCpMe is a mixture of spins (⟨S²⟩ is 0.41, against 0.00 for a pure singlet), and no energy is corrected for that.", "ωB97M-V": 4.39, "PBE0-D3(BJ)": 4.17, "r²SCAN-D4": 4.07, "B2GP-PLYP-D3(BJ)": 4.44, "CCSD(T)": 4.23}, {"member": "e⁻ + Hf(MeCp)Me → HfMe⁻ + MeCp (X = MeCp, methylcyclopentadienyl)", "note": "In ωB97M-V, Hf(MeCp)Me is a mixture of spins (⟨S²⟩ is 0.40, against 0.00 for a pure singlet), and no energy is corrected for that.", "ωB97M-V": 4.33, "PBE0-D3(BJ)": 4.1, "r²SCAN-D4": 3.99, "B2GP-PLYP-D3(BJ)": 4.39, "CCSD(T)": 4.18}, {"member": "e⁻ + HfMe2 → HfMe⁻ + CH3 (X = Me)", "ωB97M-V": 3.05, "PBE0-D3(BJ)": 2.85, "r²SCAN-D4": 2.72, "B2GP-PLYP-D3(BJ)": 2.99, "CCSD(T)": 2.93}, {"member": "e⁻ + HfMeF → HfMe⁻ + F (X = F)", "ωB97M-V": 6.83, "PBE0-D3(BJ)": 6.47, "r²SCAN-D4": 6.65, "B2GP-PLYP-D3(BJ)": 6.81, "CCSD(T)": 6.79}, {"member": "e⁻ + HfMeCl → HfMe⁻ + Cl (X = Cl)", "note": "In the reference determinant of CCSD(T), HfMeCl is a mixture of spins (⟨S²⟩ is 0.49, against 0.00 for a pure singlet), which makes CCSD(T) less sure.", "ωB97M-V": 5.2, "PBE0-D3(BJ)": 4.99, "r²SCAN-D4": 5.02, "B2GP-PLYP-D3(BJ)": 5.18, "CCSD(T)": 5.02}, {"member": "e⁻ + HfMe(NMe2) → HfMe⁻ + NMe2 (X = NMe2, dimethylamido)", "ωB97M-V": 3.95, "PBE0-D3(BJ)": 3.68, "r²SCAN-D4": 3.6, "B2GP-PLYP-D3(BJ)": 4.09, "CCSD(T)": 3.99}, {"member": "e⁻ + HfMe(OMe) → HfMe⁻ + OCH3 (X = OMe, methoxo)", "ωB97M-V": 5.13, "PBE0-D3(BJ)": 4.77, "r²SCAN-D4": 4.57, "B2GP-PLYP-D3(BJ)": 5.26, "CCSD(T)": 5.17}], "agreement": {"margin": 0.05, "all methods": {"on_each_member's_sign": {"agree": 7, "disagree": 0}, "on_each_pair's_order": {"agree": 19, "disagree": 1, "too_close_to_tell": 1}}, "PBE0-D3(BJ) against ωB97M-V": {"on_each_member's_sign": {"agree": 7, "disagree": 0}, "on_each_pair's_order": {"agree": 21, "disagree": 0}, "mean_difference": -0.264, "mean_absolute_difference_as_percent_of_the_mean_size": 5.6, "mean_absolute_difference_in_changes_between_members_as_percent_of_their_mean_size": 5.7}, "r²SCAN-D4 against ωB97M-V": {"on_each_member's_sign": {"agree": 7, "disagree": 0}, "on_each_pair's_order": {"agree": 21, "disagree": 0}, "mean_difference": -0.323, "mean_absolute_difference_as_percent_of_the_mean_size": 6.9, "mean_absolute_difference_in_changes_between_members_as_percent_of_their_mean_size": 10.2}, "B2GP-PLYP-D3(BJ) against ωB97M-V": {"on_each_member's_sign": {"agree": 7, "disagree": 0}, "on_each_pair's_order": {"agree": 19, "disagree": 1, "too_close_to_tell": 1}, "mean_difference": 0.04, "mean_absolute_difference_as_percent_of_the_mean_size": 1.5, "mean_absolute_difference_in_changes_between_members_as_percent_of_their_mean_size": 6.7}, "CCSD(T) against ωB97M-V": {"on_each_member's_sign": {"agree": 7, "disagree": 0}, "on_each_pair's_order": {"agree": 19, "disagree": 1, "too_close_to_tell": 1}, "mean_difference": -0.0814, "mean_absolute_difference_as_percent_of_the_mean_size": 2.2, "mean_absolute_difference_in_changes_between_members_as_percent_of_their_mean_size": 8.0}}}]}